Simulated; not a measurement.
{"formula": "Cu5Zn", "space_group": "Cmmm", "property": "orbital make-up of the electronic states", "method": {"name": "r²SCAN, with Löwdin's projections of the states", "program": "our DFT code", "known_error": "In our tests on 61 crystals, our DFT code and VASP agreed within 0.05 eV on a centre and 1 point on a share nine times in ten, but another choice of orbitals often changes a share by 10 to 60% of itself, and typically moves a centre by 0.1 eV, or by 0.3 for an early metal's d and 0.7 for a metal's p."}, "notes": ["Our DFT code projects the states on free atoms' orbitals, made orthogonal by Löwdin's method, and our own script averages over energy, so counts and shares are approximate.", "A shell's centre is the mean energy of the middle 80% of its filled states, over all its element's atoms, and its marks are the means around their 10% and 90% points. Its count includes its share of the bonds, so a formally empty shell has one too.", "In our tests against measurement (in arXiv:1505.05245 and arXiv:2007.11150), r²SCAN put the d states of Zn and Cd 1.6 to 3.2 eV too high.", "Energies are from the Fermi level, and states are counted down to −12 eV, or −17 for Zn 3d. A shell may have gaps between its marks, so its centre is a mean and needn't be a level. Weight in a distant band can pull a mark far out, and the centre too.", "Densities of states are of both spins, and are converged to about 5%, except beside narrow peaks and in dips. Those at the Fermi level are averaged over about 0.1 eV, so beside a steep edge they take in its tail."], "caution": "Some of these results are doubtful; see the notes after them.", "values": {"filled_shells": {"Cu 3d": {"electrons_per_atom": 9.8, "centre_eV": -3.15, "lower_mark_eV": -4.6, "upper_mark_eV": -2.0}, "Zn 3d": {"electrons_per_atom": 10.0, "centre_eV": -7.75, "lower_mark_eV": -7.9, "upper_mark_eV": -7.0}}, "states_at_the_fermi_level_per_eV_per_atom": 0.28, "mean_states_per_eV_per_atom_in_ranges_from_the_fermi_level": {"−1.5 to 0 eV": 0.33, "−0.3 to 0 eV": 0.29, "0 to 0.3 eV": 0.28, "0 to 1.5 eV": 0.26}, "shares_at_the_fermi_level_percent": {"Cu 3d": 28, "the rest": 72}, "states_at_the_fermi_level_per_eV_per_atom_of_its_element": {"Cu 3d": 0.094, "Zn 3d": 0.008}}, "structure": {"cell": {"a": 3.574, "b": 10.871, "c": 3.63}, "sites": [["Cu", "2a", 0, 0, 0], ["Cu", "4i", 0, 0.3317, 0], ["Cu", "4j", 0, 0.1676, 0.5], ["Zn", "2c", 0.5, 0, 0.5]], "relaxed_in": "r²SCAN", "starting_structure": "a calculated one from the Alexandria database"}, "ground_state": {"method": "r²SCAN", "program": "our DFT code", "energy_above_hull_meV_per_atom": 3, "magnetic_order": "none"}, "notes_on_the_results": {"notes": ["Within 1.5 eV of the Fermi level the density of states, per eV and atom and averaged over about 0.1 eV, is highest (0.45) at −1.45 eV. Within 1.5 eV of the Fermi level it is lowest (0.22) at the upper end of that range.", "The rest of the states lies in shells that aren't named, such as most elements' outer s, or in no orbital, as between the atoms. At the Fermi level it is so large that the named shells are a poor description. Most metals' empty p shells aren't projected on, so their neighbours' counts and shares take in part of that weight."]}, "run_times": {"this_property": ["Our DFT code, r²SCAN single point with density of states (6 atoms, 1,210 k-points, 6,498-point k-mesh for the density of states): 26 s on 16 vCPUs (AMD EPYC)."]}}